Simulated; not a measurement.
{"formula": "NiMnN2", "space_group": "I-42d", "property": "magnetic ground state among collinear orders", "method": {"name": "r²SCAN", "program": "dft", "known_error": "On metals of V to Ni other than oxides and halides in our tests, it told rightly whether a magnet has a net moment or is an antiferromagnet in 82 of 96, made strong magnets' net moments 14% too large on average, and gave moments to 13 of 22 that have no magnetic order. Its competing phases and elements may have used any of our builds. Put on one zero, their energies agreed within 0.13 meV per atom in nine of ten, but about one magnetic run in fifty ended in another state."}, "notes": ["The moments are spins alone, and a site's is that within a sphere whose radius is about 0.4 of its atom's shortest bond.", "The polarisation is averaged over about 0.1 eV.", "Moments that are too large can reverse the polarisation's sign, as they do in iron.", "In our tests r²SCAN made most magnetic metals' net moments too large, a few by over half. A weak moment can be several times too large, and even a large one may not be real."], "caution": "Some of these results are doubtful; see the notes after them.", "structure": {"cell": {"a": 4.342, "c": 8.691}, "sites": [["Ni", "4a", 0, 0, 0], ["Mn", "4b", 0, 0, 0.5], ["N", "8d", 0.2656, 0.25, 0.125]], "relaxed_in": "r²SCAN", "starting_structure": "a calculated one from the Alexandria database"}, "values": {"magnetic_order": "ferrimagnetic", "kind_of_order_is_decided_in_this_method": true, "net_moment_μB_per_formula_unit": 0.99, "magnetisation_T": 0.28, "site_moments_μB": {"Ni": -1.15, "Mn": 2.27, "N": -0.23}, "spin_polarisation_at_fermi_level_percent": 95, "list_of_orders": [{"order": "the ground state's order (spins opposed in all of the Mn–Ni pairs at 3.07 Å, none of the Ni–Ni pairs at 3.07 Å and all of the Mn–Ni pairs at 4.35 Å)", "energy_meV_per_magnetic_atom": 0}, {"order": "spins opposed in 3/4 of the Mn–Ni pairs at 3.07 Å, half of the Ni–Ni pairs at 3.07 Å and none of the Mn–Ni pairs at 4.35 Å", "energy_meV_per_magnetic_atom": 124}, {"order": "spins opposed in 5/8 of the Mn–Ni pairs at 3.07 Å, 3/4 of the Ni–Ni pairs at 3.07 Å and half of the Mn–Ni pairs at 4.35 Å (0.8 μB on Ni)", "energy_meV_per_magnetic_atom": 138}]}, "ground_state": {"method": "r²SCAN", "program": "dft", "energy_above_hull_meV_per_atom": 139}, "notes_on_the_results": {"notes": ["By their coarse meshes of k-points, the list's energies can be several meV off.", "Spins are opposed in all of the Mn–Ni pairs at 3.07 Å and in none of the Ni–Ni pairs at 3.07 Å.", "This is the lowest state found from 19 collinear starts. The list's distances and energies, per Ni or Mn atom, are from rougher runs with fewer k-points, on the structure relaxed from parallel spins. Some spins of a parallel start turned over by themselves, so there is no relaxed parallel state to compare with. The list leaves out further states, from +143 up.", "It isn't a half-metal: the minority spin has a gap of 0.25 eV, but the Fermi level lies 0.16 eV above it."]}}